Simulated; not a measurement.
{"formula": "NbNiGe", "space_group": "Pnma", "property": "core-level shift in X-ray photoemission", "of": {"line": "Ge 3d", "reference": "germanium, in space group 227"}, "method": {"name": "r²SCAN without spin–orbit coupling, with a core electron lifted to the Fermi level on one atom in a supercell of 48 atoms, and the valence electrons relaxed (ΔSCF). Our own script subtracts the reference crystal's result", "program": "VASP 6.6.1, with our DFT code and pydefect 0.10.1 for a charged supercell's images", "known_error": "In our tests on 43 lines of metals it missed the measured shifts by 0.3 eV on average, and Pd's and Pt's in intermetallics were about 0.6 too high."}, "notes": ["The reference is counted from its valence band's top, so the shift is higher than it would be from its Fermi level, by up to its gap. The reference's hole is corrected for its periodic images, and that is subtracted with it.", "A positive shift is a higher binding energy than the reference's. The initial-state part is from the level's depth in the ground state, and the screening part is positive where the hole is screened less well than in the reference. Satellites, vibrations and surfaces are left out.", "The level's depth is from the crystal's own cell, and the screening part from two runs of the supercell with the same settings, with the hole and without. There the hole's atom is a species of its own, and the others may have softer PAW files.", "The reference was calculated at its measured structure."], "values": {"binding_energy_from_the_fermi_level_eV": 28.4, "binding_energy_shift_eV": -0.96, "initial_state_part_eV": -0.71, "screening_part_eV": -0.25, "counted_from": "the Fermi level", "reference_counted_from": "the valence band's top"}, "structure": {"cell": {"a": 6.295, "b": 3.756, "c": 7.173}, "sites": [["Nb", "4c", 0.0168, 0.25, 0.1768], ["Ni", "4c", 0.1592, 0.25, 0.5704], ["Ge", "4c", 0.2826, 0.25, 0.8847]], "relaxed_in": "r²SCAN", "starting_structure": "a calculated one from the Materials Project"}, "ground_state": {"method": "r²SCAN", "program": "our DFT code", "energy_above_hull_meV_per_atom": 0, "magnetic_order": "none"}, "run_times": {"this_property": ["Our DFT code, r²SCAN DFPT permittivity and Born charges with their ground state (2 atoms, 9×9×9 k-mesh, further k-points of its own for the field's response): 6 s on 4 vCPUs (AMD EPYC).", "pydefect, image-charge correction: 3 s on 4 vCPUs (AMD EPYC).", "Its runs, timed or not, include those on its reference."]}}